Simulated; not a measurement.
{"formula": "ReBe22", "space_group": "Fd-3m", "property": "plasma frequency and Fermi velocity", "method": {"name": "r²SCAN", "program": "The DFT code and BoltzTraP2 26.3.1", "known_error": "In our tests on 28 metals, its plasma frequencies missed the measured ones by 13% in the median and were mostly too high, most of all in the magnets Fe and FeSn, at 1.7 and 2.6 times the measured."}, "notes": ["BoltzTraP2 interpolated the bands from 145 irreducible k-points. The sums over the Fermi surface are at 300 K, without spin–orbit coupling. The plasma frequency is Drude's, unscreened. All electrons are taken to have one mean free path λ, which isn't calculated. Correlations that make electrons heavier are left out."], "values": {"plasma_frequency_eV": 3.73, "rms_fermi_velocity_1e5_m_per_s": 5.08, "resistivity_times_mean_free_path_1e-16_ohm_m2": 20.1}, "structure": {"origin_choice": 2, "cell": {"a": 11.484}, "sites": [["Re", "8a", 0.125, 0.125, 0.125], ["Be", "16c", 0, 0, 0], ["Be", "16d", 0.5, 0.5, 0.5], ["Be", "48f", 0.4898, 0.125, 0.125], ["Be", "96g", 0.0595, 0.0595, 0.3243]], "relaxed_in": "r²SCAN", "starting_structure": "a calculated one from the Materials Project"}, "ground_state": {"method": "r²SCAN", "program": "dft", "energy_above_hull_meV_per_atom": 0, "magnetic_order": "none"}, "notes_on_the_results": {"notes": ["On their own k-mesh, these sums have 0.17 states per eV and atom at the Fermi level."]}, "run_times": {"this_property": ["r²SCAN single point with band energies, 7 runs (46 atoms, 5×5×5 k-mesh): from 7 s (bands at 16 k-points) to 34 s (bands at 320 k-points) on 16 vCPUs (AMD EPYC), summing to 2.2 min.", "BoltzTraP2, band interpolation and Boltzmann transport, 4 runs (46 atoms, 6 bands): from 6 s (16 irreducible k-points) to 9 s (145 irreducible k-points) on 4 vCPUs (AMD EPYC), summing to 29 s.", "Together these used 38 vCPU-minutes."]}}